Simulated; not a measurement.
{"formula": "ZrNbB2", "space_group": "Amm2", "property": "Bader charges", "method": {"name": "r²SCAN, with Bader's analysis of the density", "program": "our DFT code", "known_error": "In our tests on over 100 crystals, our DFT code's and VASP's mean charges of an element differed by 0.01 e in the median, and by about 0.3 e at most, in perchlorates, where our DFT code's match a calculation with all the electrons."}, "notes": ["Sites are numbered by element in the order of the structure's list, and are given only where an element's atoms differ by 0.05 e or more.", "A Bader charge is not an oxidation state: in a salt it's usually smaller, and in an alloy it also counts how the atoms share the space.", "Our own script averages the atoms' charges, and gives any maximum of the density on a bond between two like atoms of a non-metal or metalloid to those atoms.", "Electrons between the atoms, as in an electride, count as an atom's unless the density has a maximum there."], "structure": {"cell": {"a": 3.186, "b": 3.412, "c": 9.167}, "sites": [["Zr", "2a", 0, 0, 0], ["Nb", "2b", 0.5, 0, 0.2868], ["B", "2a", 0, 0, 0.7066], ["B", "2b", 0.5, 0, 0.6009]], "relaxed_in": "r²SCAN", "starting_structure": "a calculated one from the Materials Project"}, "values": {"mean_charges_e": {"Zr": 1.49, "Nb": 0.84, "B": -1.16}, "charges_of_unlike_sites_e": {"B1": -1.11, "B2": -1.21}, "mean_basin_volumes_Å3": {"Zr": 12.9, "Nb": 15.0, "B": 10.9}}, "ground_state": {"method": "r²SCAN", "program": "our DFT code", "energy_above_hull_meV_per_atom": 46, "magnetic_order": "none"}, "run_times": {"this_property": ["Our DFT code, r²SCAN single point with Bader charges (4 atoms, 4,160 k-points): 29 s on 4 vCPUs (AMD EPYC)."]}}